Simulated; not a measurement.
{"formula": "U2PtSb4", "space_group": "P-4m2", "property": "relaxed structure and formation energy", "method": {"name": "r²SCAN+rVV10", "program": "dft", "known_error": "On compounds of Pa to Cm in our tests, with or without rVV10, it missed over 50 measured formation enthalpies by 0.07 to 0.08 eV per atom and 147 volumes by 2.2% on average. Its competing phases and elements may have used any of our builds. Put on one zero, their energies agreed within 0.13 meV per atom in nine of ten, but about one magnetic run in fifty ended in another state."}, "notes": ["A learned potential took the relaxation's first steps, and DFT finished it. No distortion of lower symmetry was looked for, except any that an order of spins or orbitals brings, so the crystal may be unstable against one.", "The values with spin–orbit coupling rest on a further run, with no atom moved and the spins started along c. All the others leave it out. With Pa to Cm we haven't tested the coupling's effect on the formation energy against measurement, and it can differ much between functionals and between programs.", "The hull is built from a list of measured and predicted phases of these elements, in the same method. Most of those were relaxed by a learned potential and then loosely by DFT, which in a few left the potential's cell as it was.", "In our tests the cohesive energies of 22 transition metals missed by 0.4 eV per atom on average, and a compound carries its elements' errors in proportion.", "In our tests the cohesive energies of Th to Cm missed by up to 1 eV per atom.", "The states at the Fermi level are averaged over about 0.1 eV.", "A label such as Sb1 counts that element's sites, in the structure's order.", "The formation energy is relative to α-U, fcc Pt and rhombohedral Sb.", "Our list of phases has no other structure of this formula, so none was compared.", "A partly filled 5f shell has several states in r²SCAN, and a calculation can end in one that is up to 0.1 eV per atom above the lowest, with another gap and another ranking of the magnetic orders. In our tests, r²SCAN's volumes for metals with moments on uranium ran from 4% too small to 7% too large.", "The moments on uranium are the spins alone, without the orbital moment, which opposes the spin and is usually as large or larger. The real moments on uranium, and their order, may be quite different, and in many such metals they vanish.", "Uranium has no stable isotope, so this crystal is radioactive.", "DFT can miss strong correlation in the 5f bands of uranium, so the real states at the Fermi level may be quite different.", "r²SCAN+rVV10 can give a metal moments that are too large, or that the real one lacks, and can choose the wrong order."], "structure": {"cell": {"a": 4.387, "c": 9.375}, "sites": [["U", "2g", 0, 0.5, 0.2369], ["Pt", "1a", 0, 0, 0], ["Sb", "1c", 0.5, 0.5, 0.5], ["Sb", "1d", 0, 0, 0.5], ["Sb", "2g", 0, 0.5, 0.8433]], "relaxed_in": "r²SCAN+rVV10", "before_relaxation": {"source": "a guess, made by putting other elements into another crystal's structure, and relaxing or resizing it with learned potentials", "space_group": "P-4m2", "cell": {"a": 4.435, "c": 9.297}, "sites": [["U", "2g", 0, 0.5, 0.2334], ["Pt", "1a", 0, 0, 0], ["Sb", "1c", 0.5, 0.5, 0.5], ["Sb", "1d", 0, 0, 0.5], ["Sb", "2g", 0, 0.5, 0.843]]}}, "values": {"formation_energy_eV_per_atom": -0.645, "energy_above_hull_meV_per_atom": 0, "cohesive_energy_eV_per_atom": 4.83, "band_gap_eV": 0.0, "states_at_fermi_level_per_eV_per_atom": 0.42, "unenhanced_sommerfeld_coefficient_mJ_per_K2_per_mol_of_atoms": 1.0, "density_g_per_cm3": 10.66, "volume_Å3_per_atom": 25.78, "magnetic_order": "antiferromagnetic", "kind_of_order_is_decided_in_this_method": true, "net_moment_μB_per_formula_unit": 0.0, "formation_energy_with_spin_orbit_eV_per_atom": -0.642, "band_gap_with_spin_orbit_eV": 0.0, "states_at_fermi_level_with_spin_orbit_per_eV_per_atom": 0.45, "dimensions_of_bonding": 3, "is_polar": false, "nearest_neighbours_Å": {"Pt–Sb": 2.64, "Sb–Sb": 3.1, "U–Pt": 3.12}, "neighbours": {"U": "2 Pt at 3.12 Å and 9 Sb (4 at 3.19, 4 at 3.30 and 1 at 3.69 Å)", "Pt": "4 Sb at 2.64 Å and 4 U at 3.12 Å", "Sb1": "4 Sb at 3.10 Å and 4 U at 3.30 Å", "Sb2": "4 Sb at 3.10 Å and 4 U at 3.30 Å", "Sb3": "2 Pt at 2.64 Å (112° apart) and 5 U (4 at 3.19 and 1 at 3.69 Å)"}, "lowest_mixture_of_other_formulas": [{"formula": "USb2", "space_group": "P4/nmm", "share_of_atoms": 0.536, "formation_energy_eV_per_atom": -0.524, "structure_is_from": "the Materials Project"}, {"formula": "U3Pt3Sb4", "space_group": "I-43d", "share_of_atoms": 0.357, "formation_energy_eV_per_atom": -0.843, "structure_is_from": "the Materials Project"}, {"formula": "PtSb2", "space_group": "Pa-3", "share_of_atoms": 0.107, "formation_energy_eV_per_atom": -0.53, "structure_is_from": "the Materials Project"}], "energy_above_that_mixture_meV_per_atom": -6}, "notes_on_the_results": {"notes": ["The relaxed crystal is itself among the listed phases, one built by analogy with a form of U₂PdSb₄."]}, "run_times": {"relaxation_and_ground_state": ["The learned potential PET-OMat, first guess at the structure, which DFT may not use (7 atoms): 14 s on 4 vCPUs (Intel Xeon).", "r²SCAN+rVV10 single point, 6 runs (7 atoms): from 13 s (294 k-points, light settings) to 46 s (384 k-points, spin-polarised, light settings) on 4 vCPUs (Intel Xeon), summing to 3.3 min.", "r²SCAN+rVV10 single point, 9 runs (spin-polarised): from 15 s (7 atoms, 294 k-points, light settings) to 2.5 min (28 atoms, 128 k-points) on 16 vCPUs (Intel Xeon), summing to 10 min.", "r²SCAN+rVV10 relaxation, 4 runs (spin-polarised): from 3.0 min (7 atoms, 216 k-points, 6 steps) to 13 min (28 atoms, 128 k-points, 4 steps) on 16 vCPUs (Intel Xeon), summing to 28 min.", "r²SCAN+rVV10 single point with band energies (28 atoms, 128 k-points, bands at 42 k-points, spin-polarised): 3.6 min on 16 vCPUs (Intel Xeon).", "r²SCAN+rVV10 single point with density of states (28 atoms, 32 k-points, 256-point k-mesh for the density of states, spin-polarised): 2.3 min on 16 vCPUs (Intel Xeon).", "r²SCAN+rVV10+SOC single point with density of states (28 atoms, 32 k-points, 256-point k-mesh for the density of states): 8.0 min on 16 vCPUs (Intel Xeon).", "Together these used 14 vCPU-hours."]}}